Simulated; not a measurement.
{"title": "Cl₂ splitting its Cl–Cl bond, from starts over InCl₂ and As, on bare InAs(110) (after 2 Cl₂)", "sort": "a cation's further halogenation", "process": "chemical etching, by neutral molecules or atoms in a vacuum, with no ions, light or solvent", "equation": "*InCl₂ + Cl₂(g) → *InCl₂–Cl + Cl (on 1 As)", "notation": "A star marks an atom that is bound to the rest of the solid, a dot a dangling bond, and (g) one molecule or atom in the gas. A cation is written with every halogen that touches it, shared ones included, and without its other anions, so that isn't its valence.", "surface": "bare InAs(110). The surface had already been through *In + *As + Cl₂(g) → *In–Cl + *As–Cl. Then came *InCl + *As + Cl₂(g) → *InCl–Cl + *As–Cl. Each earlier step gave the lowest such product that a search found, whatever its barrier. A freer search of one of those steps ended with another bond broken, and the search for this step didn't start from that form, whatever its energy.", "molecules": ["Cl₂, chlorine"], "series": [{"series": "A molecule parts over two of the surface's atoms (the etchant: Cl₂; the proton's relay: none; the earlier steps: 2 × Cl₂ on one cation; the atoms to which its halves are drawn: a cation and As)", "what_changes": "the surface and its site", "here": "bare InAs(110); In and As"}, {"series": "A molecule parts over two of the surface's atoms (the etchant: Cl₂; the proton's relay: none; the surface: bare InAs(110); the atoms to which its halves are drawn: In and As; the earlier steps' gas: Cl₂)", "what_changes": "the number of earlier steps on that atom", "here": "2"}, {"series": "A molecule parts over two of the surface's atoms (the etchant: X₂; the proton's relay: none; the surface: bare InAs(110); the earlier steps: 2 × X₂ on one In; the atoms to which its halves are drawn: In and As)", "what_changes": "the halogen X", "here": "Cl"}], "method": {"slab": "The slab was cut from the bulk crystal, with 5 atomic layers and a bare, relaxed back. The lowest 2 are held. For this record DFT relaxed all but the 24 held atoms of the slab's 64 (In₃₀As₃₀Cl₄), in a periodic cell of 12.90 by 12.16 Å at 90° (1.57 nm²) that is 27.5 Å high.", "dft": "Plane-wave PAW DFT, with a cutoff of 510 eV (around which the plane waves fade out), a 2×2 mesh of k-points shifted from Γ by 0.5 and 0.5 of a step, Gaussian smearing of 0.01 eV and a dipole correction. Each gas is one molecule in a box, at the same cutoff. Structures were converged on r²SCAN+rVV10's own forces, to 0.03 eV/Å unless a doubt says otherwise, by our optimiser, in which a learned potential only chooses the next point. Each energy is then a single point with a search for lower electronic states, magnetic ones included. The values in HSE06-D3(BJ), rev-vdW-DF2 and RPBE are such single points on r²SCAN+rVV10's structures, and not those methods' own minima or saddles. RPBE has no dispersion term, so can put a state that dispersion binds, as it does a large adsorbed molecule, far too high.", "search": "Paths were searched with the potential PET-MAD (PET-MAD-S 1.6, learned from r²SCAN without spin), with D3(BJ) added. From 3 choices of reacting atoms it relaxed 124 poses with the bonds half made, tried to climb from 22 of them to saddles, and drove the bonds from 26 other starts, and found 7 paths, repeats included. The choices were of these sorts: over two bonded atoms; over two atoms that aren't bonded. 3 of the lowest paths were then tried in DFT. The record gives one that runs downhill from the gas if there is one, and otherwise the lowest, preferring those without side reactions. Each saddle has a negative curvature in DFT, and was followed down on both sides. A lower path, or another reaction altogether, may exist. Any barrier between the gas and the path's start wasn't searched for in DFT. Beside those counts, a second search from 33 new starts, with another learned potential, offered DFT no further path.", "zero_point_terms": "They are harmonic, from the vibrations of 11 atoms at and around the reacting bonds, with all the others held.", "warnings": "The optimiser's points go through the program's interface for dynamics, which can warn of a trajectory's energy whenever the search jumps to an unrelated structure. A real change of electronic state at a given structure shows against its single point, and is then listed as a doubt."}, "known_errors": ["This sort of step hasn't been checked against measurements. Where 17 saddles from the same search were set against experiments, mostly for small molecules on silicon and metals, r²SCAN+rVV10's energy from the gas was off by 0.38 eV on average (70% of their mean size), and too low in 16.", "In a random 44 steps with a whole barrier, a harder search from another seed moved that by a mean 0.04 eV (3%), and lowered no highest saddle by over 0.05 eV, but in two it found only a barrier 0.3 or 0.5 eV (5 or 48%) higher. Of eight with a partial or stray path, it lowered one by 1.05 eV (75% of those barriers' mean). Of 11 with no barrier, it gave a saddle in one. ", "Energies are electronic ones, extrapolated to no smearing, with no zero-point, thermal or entropy terms and no spin–orbit coupling. They hold for this slab and coverage, and the slab's size wasn't varied for this case.", "A surface that earlier steps prepared may not be in its lowest form. "], "doubts": ["In this step both of the molecule's halves form new bonds. A step in which one atom is taken and the rest escapes as a radical wasn't searched, and may be easier.", "Some of these results are doubtful; see the notes after them."], "reacting_bonds": {"mechanism_searched": "The molecule's Cl goes to In. Its other Cl is drawn towards As, but may end elsewhere.", "site_and_mechanism": "over two atoms that aren't bonded", "bonds_to_form": ["In49–Cl65"], "bonds_to_break": ["Cl65–Cl66"], "pairs_that_the_search_drew_together": ["As60–Cl66"]}, "outcome": "One saddle was found on the path. The reacting atom loses a halogen on the way, so the path doesn't end in the named product.", "values": [{"quantity": "barrier, for a later part of the step, on a path to another product", "definition": "The energy of the saddle less that of the adsorbed complex. The path itself starts 0.12 eV above the latter, and no barrier between those two was calculated.", "eV": {"r²SCAN+rVV10": 0.42, "HSE06-D3(BJ)": 0.28, "rev-vdW-DF2": 0.4, "RPBE": 0.14}, "agreement": "The slab's 3 methods with dispersion span 0.14 eV, or 33% of r²SCAN+rVV10's value.", "zero_point_term_to_add_eV": {"r²SCAN+rVV10": 0.0}}, {"quantity": "saddle's energy from the gas, for a later part of the step, on a path to another product", "definition": "The energy of the saddle less that of the reactants apart. It's negative where the saddle lies below the gas's level.", "eV": {"r²SCAN+rVV10": -0.22, "HSE06-D3(BJ)": -0.19, "rev-vdW-DF2": -0.26, "RPBE": 0.0}, "agreement": "The slab's 3 methods with dispersion agree on the sign, and span 0.07 eV, or 32% of r²SCAN+rVV10's value.", "zero_point_term_to_add_eV": {"r²SCAN+rVV10": 0.0}}, {"quantity": "reverse barrier, for a part of the step, with further reactions", "definition": "The energy of the saddle less that of the path's end. It isn't that of the equation as written, since other bonds have changed too (in the path's end, In49–Cl61 parted).", "eV": {"r²SCAN+rVV10": 1.76, "HSE06-D3(BJ)": 1.76, "rev-vdW-DF2": 1.47, "RPBE": 1.13}, "agreement": "The slab's 3 methods with dispersion span 0.29 eV, or 16% of r²SCAN+rVV10's value.", "zero_point_term_to_add_eV": {"r²SCAN+rVV10": -0.02}}, {"quantity": "adsorption energy", "definition": "The energy of the adsorbed complex less that of the reactants apart. It's negative where the gas binds, before it reacts. Only places near the reacting sites were searched.", "eV": {"r²SCAN+rVV10": -0.64, "HSE06-D3(BJ)": -0.48, "rev-vdW-DF2": -0.66, "RPBE": -0.14}, "agreement": "The slab's 3 methods with dispersion agree on the sign, and span 0.18 eV, or 28% of r²SCAN+rVV10's value. RPBE, without dispersion, has the same sign as r²SCAN+rVV10.", "zero_point_term_to_add_eV": {"r²SCAN+rVV10": 0.01}}, {"quantity": "reaction energy, with further reactions", "definition": "The energy of the path's end less that of the reactants apart. It's negative where the step releases energy. The product is the minimum in which this path ends, and may not be the lowest. It isn't that of the equation as written, since other bonds have changed too (in the path's end, In49–Cl61 parted).", "eV": {"r²SCAN+rVV10": -1.98, "HSE06-D3(BJ)": -1.96, "rev-vdW-DF2": -1.73, "RPBE": -1.13}, "agreement": "The slab's 3 methods with dispersion agree on the sign, and span 0.25 eV, or 13% of r²SCAN+rVV10's value. RPBE, without dispersion, has the same sign as r²SCAN+rVV10.", "zero_point_term_to_add_eV": {"r²SCAN+rVV10": 0.03}}, {"quantity": "reaction energy to the lowest product found", "definition": "The energy of the same bond's splitting, to the lowest product of a separate search over sites and conformers, which a learned potential proposed and DFT relaxed. No path to that product was calculated. This case's series take this value. Its route or site: over two bonded atoms. In it In49 is bonded to Cl65, Cl63, As59, As43 and Cl61; As59 is bonded to Cl66, In38, In49 and In53; Cl65 is bonded to In49; Cl66 is bonded to As59.", "eV": {"r²SCAN+rVV10": -2.61, "HSE06-D3(BJ)": -2.61, "rev-vdW-DF2": -2.29, "RPBE": -1.68}, "agreement": "The slab's 3 methods with dispersion agree on the sign, and span 0.32 eV, or 12% of r²SCAN+rVV10's value. RPBE, without dispersion, has the same sign as r²SCAN+rVV10."}], "notes": ["The first search's path had its top at -0.22 eV from the reactants apart in r²SCAN+rVV10, and a saddle at which none of the step's bonds was clearly changing. So the search was repeated from another seed. That gave a path whose saddles and end reach -0.33 eV, and whose end, which may be no minimum or may have reacted further, lies at -1.89 eV. It was less sound or not clearly better, so this record gives the first. The first's end lies at -1.98 eV."], "states": {"about": "All of these are r²SCAN+rVV10's, unless a key names another method. An atom's number is its place in the cell, and a bonded neighbour is any atom within about 1.3 times the sum of the covalent radii, which at a saddle can be a mere contact. Energies count from the surface before the step, with any arriving gas far away. An imaginary wavenumber is from DFT's curvature along a direction that the optimiser's model gave, so its size is a lower limit. A slab's gap and edges are those of the whole thin slab at its k-points, surface states and underside included, so they aren't the material's own. Those points omit Γ, so they can overstate even the slab's gap, and serve only to compare states. Where a molecule has no bound empty level, its LUMO is a state of its box. The dipole is the whole cell's, and is positive where its positive end is on top.", "in_order": [{"state": "the surface before the step", "is": "a minimum", "bonded_neighbours_Å": {"In49": "Cl63 2.48, Cl61 2.62, As59 2.55, As43 2.60", "As60": "In50 2.55, In54 2.61, In37 2.70"}, "bader_charges_e": {"In49": 1.06, "As60": -0.55}, "gap_eV": {"r²SCAN+rVV10": 1.65, "HSE06-D3(BJ)": 2.0}, "band_edges_from_the_vacuum_eV": {"r²SCAN+rVV10": {"highest_filled": -5.83, "lowest_empty": -4.17}, "HSE06-D3(BJ)": {"highest_filled": -6.01, "lowest_empty": -4.01}}, "dipole_e_Å": -0.4}, {"state": "the arriving gas", "is": "a molecule of Cl₂", "lengths_Å": {"Cl65–Cl66": 1.99}, "bonded_neighbours_Å": {"Cl65": "Cl66 1.99", "Cl66": "Cl65 1.99"}, "bader_charges_e": {"Cl65": 0.0, "Cl66": 0.0}, "homo_lumo_gap_eV": {"r²SCAN+rVV10": 3.47, "HSE06-D3(BJ)": 4.75}}, {"state": "the adsorbed complex", "is": "a minimum off the path, the lowest that was found with the gas whole, which may lie at another site", "energy_eV": -0.64, "lengths_Å": {"Cl65–Cl66": 2.23, "Cl66–In50": 2.56, "Cl66–As60": 2.91}, "bonded_neighbours_Å": {"In50": "As44 2.56, As60 2.63, As56 2.65, Cl66 2.56", "As60": "In54 2.62, In50 2.63, In37 2.76", "Cl65": "Cl66 2.23", "Cl66": "Cl65 2.23, In50 2.56"}, "bader_charges_e": {"In50": 0.87, "As60": -0.46, "Cl65": -0.2, "Cl66": -0.21, "sum over the atoms from the gas": -0.41}, "gap_eV": {"r²SCAN+rVV10": 0.9, "HSE06-D3(BJ)": 1.28}, "dipole_e_Å": -0.66, "other_bonds_since_the_reactants": "In50–Cl66 formed"}, {"state": "the path's start", "is": "a minimum", "energy_eV": -0.51, "lengths_Å": {"In49–Cl65": 5.11, "Cl65–Cl66": 2.21, "As60–Cl66": 2.96}, "other_bonds_since_the_reactants": "In50–Cl66 formed, and In49–Cl61 parted"}, {"state": "the saddle", "is": "a saddle", "energy_eV": -0.22, "lengths_Å": {"In49–Cl65": 6.74, "Cl65–Cl66": 2.12, "As60–Cl66": 2.71}, "angles_deg": {"Cl66–Cl65–In49": 43}, "imaginary_wavenumber_per_cm": 16, "bonded_neighbours_Å": {"In49": "Cl63 2.45, As59 2.51, As43 2.56", "As60": "In50 2.55, In54 2.62, In37 2.68, Cl66 2.71", "Cl65": "Cl66 2.12", "Cl66": "Cl65 2.12, As60 2.71"}, "bader_charges_e": {"In49": 0.92, "As60": -0.49, "Cl65": -0.14, "Cl66": -0.12, "sum over the atoms from the gas": -0.26}, "gap_eV": {"r²SCAN+rVV10": 1.65, "HSE06-D3(BJ)": 2.0}, "dipole_e_Å": -0.92, "other_bonds_since_the_reactants": "In49–Cl61 parted"}, {"state": "the path's end", "is": "a minimum", "energy_eV": -1.98, "lengths_Å": {"In49–Cl65": 2.38, "Cl65–Cl66": 3.05, "As60–Cl66": 2.18}, "bonded_neighbours_Å": {"In49": "Cl65 2.38, Cl63 2.56, As59 2.56, As43 2.71", "As60": "Cl66 2.18, In50 2.60, In54 2.68, In37 2.72", "Cl65": "In49 2.38", "Cl66": "As60 2.18"}, "bader_charges_e": {"In49": 1.15, "As60": -0.15, "Cl65": -0.58, "Cl66": -0.43, "sum over the atoms from the gas": -1.02}, "gap_eV": {"r²SCAN+rVV10": 1.43, "HSE06-D3(BJ)": 1.8}, "dipole_e_Å": -0.92, "other_bonds_since_the_reactants": "In49–Cl61 parted"}]}, "structures": {"about": "Positions in Å of the reacting groups and the atoms that hold them, with the vacuum along +z. The minima and saddles are r²SCAN+rVV10's. The slab is periodic in its plane, so two bonded atoms may be printed a cell apart.", "the path's start": "In37 2.04 -3.15 12.69; As43 4.20 -1.63 12.56; In49 3.78 0.02 14.48; In50 4.06 -5.81 14.33; In54 -0.06 -5.63 14.49; As59 2.16 1.80 15.19; As60 2.09 -4.27 15.18; Cl63 5.79 -0.46 15.79; Cl65 4.05 -8.26 17.79; Cl66 3.14 -6.65 16.59", "the saddle": "In37 2.01 -3.08 12.68; As43 4.21 -1.61 12.57; In49 3.79 0.02 14.49; In50 4.03 -5.81 14.40; In54 -0.12 -5.71 14.47; As59 2.17 1.82 15.18; As60 2.04 -4.35 15.05; Cl63 5.79 -0.45 15.81; Cl65 4.35 -4.71 19.27; Cl66 3.31 -4.47 17.44", "the path's end": "In37 2.06 -3.06 12.51; As43 4.12 -1.50 12.85; In49 3.63 -0.24 15.20; In50 4.33 -6.01 14.31; In54 -0.41 -5.94 14.43; As59 2.15 1.85 15.22; As60 2.02 -4.83 14.58; Cl63 6.18 -0.34 15.39; Cl65 3.49 -0.88 17.49; Cl66 2.33 -3.36 16.16"}, "notes_on_the_results": {"doubts": ["By the path's end, In49–Cl61 parted too. The search didn't ask for that, and the energies include it.", "By the path's start Cl61 has already moved by over 1 Å, with In49–Cl61 parted. No saddle was located for that, and one may lie higher.", "At the saddle none of the step's own bonds is clearly forming or breaking: each is either well beyond a bond's length or little changed by the unstable mode, in which Cl65 moves most. So it's either a very loose saddle or that of another motion on the way, such as a group's turning. Values that rest on it are this path's, and a better path may lie lower."]}, "run_times": ["search for the lowest product with the learned potential PET-MAD and D3(BJ), 4 runs (62 to 66 atoms): 89 to 208 s each on 16 vCPUs (AMD EPYC, Intel Xeon).", "r²SCAN+rVV10 relaxation, with the learned potential PET-MAD choosing the steps, 16 runs (60 to 66 atoms): 53 to 460 s each on 16 vCPUs (AMD EPYC, Intel Xeon).", "r²SCAN+rVV10 single point, with a search for lower electronic states, 23 runs (60 to 66 atoms): 103 to 416 s each on 16 vCPUs (AMD EPYC, AMD EPYC 9755, Intel Xeon, Intel Xeon 6975P-C).", "r²SCAN+rVV10 relaxation of a molecule in the DFT code, with the learned potential PET-MAD choosing the steps (2 atoms): 10 s on 8 vCPUs (AMD EPYC).", "r²SCAN+rVV10 single point of a molecule in the DFT code, with a search for lower electronic states (2 atoms): 13 s on 8 vCPUs (AMD EPYC).", "relaxations with the learned potential PET-MAD and D3(BJ) (64 atoms): 50 s on 8 vCPUs (AMD EPYC).", "search for the step's paths with the learned potential PET-MAD and D3(BJ), 2 runs (66 atoms): 2,161 to 3,453 s each on 16 vCPUs (AMD EPYC, Intel Xeon).", "starts for a second search with the learned potential PET-MAD and D3(BJ), 2 runs (66 atoms): 140 to 152 s each on 8 vCPUs (AMD EPYC, Intel Xeon).", "searches for saddles and their ends with a learned potential, and not DFT, 2 runs (66 atoms): 169 to 220 s each on one shared H100.", "r²SCAN+rVV10 search for saddles and their ends in the DFT code, with the learned potential PET-MAD choosing the steps, 2 runs (66 atoms): 1,832 to 6,066 s each on 16 vCPUs (AMD EPYC, Intel Xeon).", "rev-vdW-DF2 single point, with a search for lower electronic states, 2 runs (64 to 66 atoms): 83 to 463 s each on 16 vCPUs (AMD EPYC, Intel Xeon).", "RPBE single point, with a search for lower electronic states, 2 runs (64 to 66 atoms): 90 to 91 s each on 16 vCPUs (AMD EPYC).", "HSE06-D3(BJ) single point, with a search for lower electronic states, 2 runs (64 to 66 atoms): 25 to 26 s each on one H100.", "ωB97M-V single point, with a search for lower electronic states (66 atoms): 78 s on one H100.", "rev-vdW-DF2 single point of a molecule in the DFT code, with a search for lower electronic states (2 atoms): 9 s on 8 vCPUs (AMD EPYC).", "RPBE single point of a molecule in the DFT code, with a search for lower electronic states (2 atoms): 5 s on 8 vCPUs (AMD EPYC).", "HSE06-D3(BJ) single point of a molecule in the DFT code, with a search for lower electronic states (2 atoms): 9 s on 8 vCPUs (AMD EPYC).", "rev-vdW-DF2 single points on 3 structures in the DFT code, with a search for lower electronic states, 2 runs (66 atoms): 266 to 455 s each on 16 vCPUs (AMD EPYC).", "RPBE single points on 3 structures in the DFT code, with a search for lower electronic states, 2 runs (66 atoms): 240 to 255 s each on 16 vCPUs (AMD EPYC).", "HSE06-D3(BJ) single points on 3 structures in the DFT code, with a search for lower electronic states, 2 runs (66 atoms): 68 to 72 s each on one H100.", "r²SCAN+rVV10 force constants by finite differences in the DFT code, 8 runs (64 to 66 atoms): 924 to 2,333 s each on 16 vCPUs (AMD EPYC, Intel Xeon).", "r²SCAN+rVV10 force constants by finite differences in the DFT code (2 atoms): 23 s on 8 vCPUs (AMD EPYC)."]}